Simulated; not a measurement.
{"formula": "Mn8Si2B3", "space_group": "Pmmn", "property": "altermagnetism and spin splitting", "method": {"name": "r²SCAN", "program": "dft", "known_error": "Its classing of a given order agreed with a second analysis for all 137 antiferromagnets in our tests, so it is as sure as the calculated order and structure."}, "notes": ["The remaining notes are on the crystal's structure and ground state.", "r²SCAN can give a metal moments that are too large, or that the real one lacks, and can choose the wrong order.", "r²SCAN's large moments on Mn made several metals' volumes over 5% too large in our tests."], "caution": "The crystal's structure or ground state is in some doubt; see the notes after the results.", "values": {"is_altermagnet": false, "largest_spin_moment_within_a_sphere_μB": 3.16}, "structure": {"origin_choice": 2, "cell": {"a": 3.014, "b": 15.229, "c": 6.136}, "sites": [["Mn", "2a", 0.25, 0.25, 0.0573], ["Mn", "2b", 0.25, 0.75, 0.2974], ["Mn", "4e", 0.25, 0.0302, 0.19], ["Mn", "4e", 0.25, 0.1086, 0.6459], ["Mn", "4e", 0.25, 0.664, 0.6538], ["Si", "4e", 0.25, 0.6252, 0.0384], ["B", "2a", 0.25, 0.25, 0.4732], ["B", "4e", 0.25, 0.5278, 0.5363]], "relaxed_in": "r²SCAN", "starting_structure": "a calculated one from the Open Quantum Materials Database"}, "ground_state": {"method": "r²SCAN", "program": "dft", "energy_above_hull_meV_per_atom": 65, "magnetic_order": "antiferromagnetic", "kind_of_order_is_decided_in_this_method": false}, "notes_on_the_results": {"notes": ["In the calculated order, spins are opposed in all of the Mn4–Mn5 pairs at 2.52 Å and in none of the Mn5–Mn5 pairs at 2.62 Å. An element's sites are numbered as they come in the structure. The real crystal's pattern can be another.", "It isn't an altermagnet, since a translation takes one spin's atoms to the other's, which makes the two spins' bands the same at every k-point. None of the orders that were searched is one.", "The remaining notes are on the crystal's structure and ground state.", "The magnetic order is undecided, since the lowest states are too close to rank with confidence."]}}